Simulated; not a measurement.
{"formula": "Tl2NpF6", "space_group": "Cmcm", "property": "effective masses", "method": {"name": "r²SCAN without spin–orbit coupling or phonons, as the bare bands' conductivity masses, averaged over each edge's carriers at 300 K", "program": "The DFT code and BoltzTraP2 26.3.1"}, "notes": ["A carrier's mass is the harmonic mean over directions.", "The distance to the next band is the least at one k-point, among the states within 0.1 eV of the edge.", "The moments are held in their order, which a real crystal may have lost at 300 K. Another order, even of nearly the same energy, can halve or double a heavy mass.", "Values are capped at 50 mₑ. A heavier mass is only rough, and the interpolation's noise can make it far too light.", "In reality an actinide's 5f bands are much changed by spin–orbit coupling and by correlation, which are left out, so the figures for any edge that is made of them are only a rough guide.", "Coordinates of k are in the reciprocal axes of the conventional cell.", "The remaining notes are on the crystal's structure and ground state.", "A partly filled 5f shell has several states in r²SCAN, and a calculation can end in one that is up to 0.1 eV per atom above the lowest, with another gap and another ranking of the magnetic orders.", "The ground state's moments on neptunium are the spins alone, without the orbital moments that spin–orbit coupling brings. The real moments on neptunium, and their order, may be quite different, or they may vanish.", "r²SCAN puts the filled 5f levels of neptunium too high and the empty ones too low, so the real gap may be much wider than r²SCAN's, as it was by 1.5 to 2 eV in our tests of three dioxides.", "With spin–orbit coupling a gap in r²SCAN is usually too narrow, so it needn't be nearer the real one than the gap without.", "r²SCAN can choose the wrong magnetic order, or give one to a crystal that really has none."], "caution": "Some of these results are doubtful; see the notes after them.", "structure": {"cell": {"a": 6.99, "b": 11.861, "c": 7.558}, "sites": [["Tl", "8f", 0, 0.1591, 0.0019], ["Np", "4c", 0, 0.4563, 0.25], ["F", "8f", 0, 0.3957, 0.5447], ["F", "8g", 0.1892, 0.301, 0.25], ["F", "8g", 0.2061, 0.0167, 0.25]], "relaxed_in": "r²SCAN", "starting_structure": "a calculated one from the Materials Project"}, "values": {"electron_mass_mₑ": "over 50", "electron_masses_by_direction_mₑ": {"along c": "over 50", "along a": "over 50", "along b": "over 50"}, "electron_density_of_states_mass_mₑ": 30, "effective_density_of_conduction_states_at_300_K_per_cm3": 4.2e+21, "conduction_bottom_at": "zone-boundary point k = (0.5, 0.5, 0)", "distance_to_the_next_conduction_band_of_its_spin_eV": 0.07, "hole_mass_mₑ": 28, "hole_masses_by_direction_mₑ": {"along b": 23, "along c": 23, "along a": 47}, "hole_density_of_states_mass_mₑ": 12, "effective_density_of_valence_states_at_300_K_per_cm3": 1e+21, "valence_top_at": "Γ", "distance_to_the_next_valence_band_of_its_spin_eV": 0.16}, "ground_state": {"method": "r²SCAN", "program": "dft", "energy_above_hull_meV_per_atom": 0, "magnetic_order": "antiferromagnetic"}, "notes_on_the_results": {"notes": ["The conduction band comes within 0.02 eV of its bottom at Γ too.", "Electrons, whose edge lies at the zone-boundary point k = (0.5, 0.5, 0): 200 mₑ along c, 230 along a and 360 along b, with a harmonic mean of 250. Their band comes within 0.02 eV of that edge at Γ, where the gap counts as direct. Their density-of-states mass, with all bands and valleys, is 30.2 mₑ. At the edge's own wavevector, the next band of its spin lies 0.13 eV higher. Among the states within 0.1 eV of the edge, that vertical distance falls to about 0.07 eV.", "The gap of these bands, 1.59 eV, is well under HSE06's, 3.79, so their edges may be other states than the real ones, or have other shapes."], "on_the_method": {"known_error": "We have no test on magnets or on bands as narrow as its electrons' and holes', whose masses depend strongly on the functional, and whose real carriers often hop as small polarons."}}, "run_times": {"this_property": ["r²SCAN single point with band energies, 4 runs (18 atoms, 128 k-points, spin-polarised): from 30 s (bands at 39 k-points) to 4.2 min (bands at 320 k-points) on 16 vCPUs, summing to 9.7 min.", "BoltzTraP2, band interpolation and Boltzmann transport (18 atoms, 12 bands, 39 irreducible k-points): 3 s on 4 vCPUs (AMD EPYC).", "Together these used 2.6 vCPU-hours."]}}